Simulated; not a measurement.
{"formula": "NaBrF6", "space_group": "R-3", "property": "effective masses", "method": {"name": "r²SCAN without spin–orbit coupling or phonons, as the bare bands' conductivity masses, averaged over each edge's carriers at 300 K", "program": "The DFT code and BoltzTraP2 26.3.1"}, "notes": ["A carrier's mass is the harmonic mean over directions.", "The distance to the next band is the least at one k-point, among the states within 0.1 eV of the edge.", "Coordinates of k are in the reciprocal axes of the conventional cell.", "The remaining notes are on the crystal's structure and ground state.", "The gap of a halide in r²SCAN is typically 25 to 35% too narrow, by our tests."], "caution": "Some of these results are doubtful; see the notes after them.", "values": {"electron_mass_mₑ": 9.8, "electron_masses_by_direction_mₑ": {"in the ab plane": 12, "along c": 7.3}, "electron_density_of_states_mass_mₑ": 19, "effective_density_of_conduction_states_at_300_K_per_cm3": 2e+21, "conduction_bottom_at": "zone-boundary point k = (0.5, 0, 0.5)", "distance_to_the_next_conduction_band_eV": 0.01, "hole_mass_mₑ": 24, "hole_masses_by_direction_mₑ": {"in the ab plane": 45, "along c": 12}, "hole_density_of_states_mass_mₑ": 33, "effective_density_of_valence_states_at_300_K_per_cm3": 4.8e+21, "valence_top_at": "near k = (0.26, 0.02, 1.49)", "distance_to_the_next_valence_band_eV": 1.49}, "structure": {"cell": {"a": 5.222, "c": 14.725}, "sites": [["Na", "3a", 0, 0, 0], ["Br", "3b", 0, 0, 0.5], ["F", "18f", 0.0005, 0.293, 0.574]], "relaxed_in": "r²SCAN", "starting_structure": "a calculated one, made by putting other elements into a structure from the Materials Project or the Crystallography Open Database and relaxing it with the learned potential PET-OMat"}, "ground_state": {"method": "r²SCAN", "program": "dft", "energy_above_hull_meV_per_atom": 0, "magnetic_order": "none"}, "notes_on_the_results": {"notes": ["HSE06 puts the conduction bottom at zone-boundary point k = (0, 0, 1.5), so the electrons' masses may differ from these.", "HSE06 puts the valence top at zone-boundary point k = (0, 0, 1.5), so the holes' masses may differ from these."], "on_the_method": {"known_error": "We have no test on bands as narrow as its electrons' and holes', whose masses depend strongly on the functional, and whose real carriers often hop as small polarons."}}, "run_times": {"this_property": ["r²SCAN single point with band energies, 2 runs (8 atoms, 98 k-points): 5 s (bands at 1 k-point) and 10 s (bands at 78 k-points) on 4 vCPUs (Intel Xeon).", "r²SCAN single point with band energies, 3 runs (8 atoms, 98 k-points): from 9 s (bands at 294 k-points) to 10 s (bands at 320 k-points) on 16 vCPUs (Intel Xeon), summing to 28 s.", "BoltzTraP2, band interpolation and Boltzmann transport (8 atoms, 4 bands, 332 irreducible k-points): 7 s on 4 vCPUs (AMD EPYC).", "Together these used 8.9 vCPU-minutes."]}}